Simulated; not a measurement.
{"formula": "CaSc3(BO3)4", "space_group": "R32", "property": "band gap", "method": {"name": "HSE06, without phonons or spin–orbit coupling", "program": "dft", "known_error": "In our tests HSE06 and r²SCAN disagreed on which magnets are half-metals, as on Co₂MnSi and Co₂FeSi, and we have no test of one spin's gap against measurement."}, "notes": ["HSE06 exaggerates a metal's splitting of the spins, and can make a half-metal of one that really has no such gap, or no moments.", "The calculation keeps the crystal's symmetry, so it could miss a gap that needs orbitals or charges to order, or atoms to pair.", "The remaining notes are on the crystal's structure and ground state.", "Without a U, r²SCAN can turn an insulating oxide or halide with moments into a metal.", "r²SCAN can give a metal moments that are too large, or that the real one lacks, and can choose the wrong order."], "caution": "The crystal's structure or ground state is in some doubt; see the notes after the results.", "values": {"band_gap_eV": 0.0, "gap_of_one_spin_eV": 6.92}, "structure": {"cell": {"a": 9.787, "c": 7.964}, "sites": [["Ca", "3a", 0, 0, 0], ["Sc", "9d", 0.5478, 0, 0], ["B", "3b", 0, 0, 0.5], ["B", "9e", 0.4501, 0, 0.5], ["O", "9e", 0.5906, 0, 0.5], ["O", "9e", 0.86, 0, 0.5], ["O", "18f", 0.0199, 0.2119, 0.1825]], "relaxed_in": "r²SCAN", "starting_structure": "a calculated one from the Alexandria database"}, "ground_state": {"method": "r²SCAN", "program": "dft", "energy_above_hull_meV_per_atom": 54, "band_gap_eV": 0.0, "magnetic_order": "ferromagnetic", "kind_of_order_is_decided_in_this_method": false}, "notes_on_the_results": {"notes": ["It is a half-metal in HSE06: the majority spin has a gap of 6.92 eV, with the Fermi level about 0.5 eV above the gap's lower edge.", "In r²SCAN it is a half-metal too.", "The remaining notes are on the crystal's structure and ground state.", "The magnetic order is undecided, since no order with opposed spins was tried.", "The ground state's Fermi level lies about 0.2 eV below a gap of about 5.0 eV, with 1 hole between them for every 20 atoms. A functional without exact exchange, or a high symmetry, can spread out a carrier that the real crystal traps."]}, "run_times": {"this_property": ["HSE06 single point with band energies (20 atoms, 80 k-points, bands at 8 k-points, spin-polarised): 44 min on 16 vCPUs (AMD EPYC)."]}}